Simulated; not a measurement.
{"fragment": "CHCO", "formula": "C2HO", "covered_by": "CH3C*, 6 in the cell, or 6.0 a nm²", "face": "Rh(111)", "about": "Part of a network of reactions for the thermal atomic layer deposition of Rh on itself. The slab was cut from the crystal at rev-vdW-DF2's lattice (a = 3.811 Å), and is 6.6 Å thick, with its lowest 50% of atoms held. In rev-vdW-DF2's tests of this slab with Cl, CO and an adatom, a finer k-mesh than the energies' moved an energy of adsorption by up to 0.01 eV (0.6%), a wider cell (where the site was the same) by 0.04 eV (2.1%), and more held layers by 0.06 eV (3.0%), where the percentages are of those energies' mean size. The clean slab has no moment in rev-vdW-DF2, but r²SCAN+rVV10 has a magnetic state that is 3 meV an atom lower, which isn't used.", "method": "Plane-wave PAW DFT in our DFT code. rev-vdW-DF2 made the structures and vibrations, from starts that learned potentials proposed, and r²SCAN+rVV10, optB88-vdW and RPBE are single points on those structures. optB88-vdW is close kin to rev-vdW-DF2, so their agreement shows little. RPBE has no dispersion, so it binds large fragments too weakly, to the slab and to each other. A star marks what is adsorbed. Energies are electronic, with no zero-point energy unless they say so. PET-MAD ran with D3 dispersion. The slab is Rh64, with its lowest 32 atoms held, in a cell of 1.01 nm² by 22.5 Å, with a dipole correction. Its k-mesh is 2×2 shifted for structures and 3×3 shifted for energies, which are extrapolated from a Gaussian smearing of 0.2 eV. Each energy had a search for lower electronic states. rev-vdW-DF2's also tested for a magnet, and the other methods have spin only where it found one. In a bond or a structure the slab's atoms are marked (s) and the layer's (l), and z is from the slab's highest atom under the layer alone. Atoms count as bonded within 1.22 times the sum of their covalent radii plus 0.1 Å, and hollows of different stacking aren't told apart. Wavenumbers are with the slab held still, so by the reduced mass the stretch of a bond to one of its atoms is too low, by up to about half where that atom is much the lighter. The layer is held still too, so the stretch of a heavy atom's bond to one of its light atoms can be several times too low. The layer's copies are spectators, and whatever the equation names is added to them. Every structure has that same count, which stay whole on the slab but are arranged anew, and its energy is taken against the layer alone, as its own search arranged it, which needn't be the lowest way. What is added can squeeze the spectators into the rest of a small cell, which can cost more than on a wide face at this coverage. Only a metal atom that is added, bare or in a complex, may bond to spectators, and not if one of its ligands is their like. Any other bond to one counts as another species, and so as another step. Whether such a layer would form, or last at a process's temperature, isn't tested here.", "the_layer_alone_in_rev-vdW-DF2": {"copies_by_their_bonds": {"C to 3 Rh": 6}}, "known_errors": ["Against 9 binding energies of H, O and small molecules on Ru, Rh and Ir, derived from measurements, the mean absolute error was 0.33 eV (29% of the mean size) in rev-vdW-DF2, 0.49 (43%) in r²SCAN+rVV10, 0.33 (29%) in optB88-vdW and 0.29 (25%) in RPBE. In rev-vdW-DF2, all of them were too strong. RPBE's error is mostly that of NH₃ and two alkanes, which it binds too weakly or not at all. In rev-vdW-DF2, 7 differences between them of over 0.2 eV (0.61 on average) were 25% off, and 100% had the right sign. So rev-vdW-DF2 missed our pass mark (0.2 eV and 25%, with differences under 50% off and 85% right in sign). Trends between faces are barely tested. No measured case had a halogen, a precursor or a large ligand, or was on Mo or a compound.", "That check is of clean faces. Among spectators only two values were checked, water's binding among O on Ru and CO's barrier to burning among O on Rh (with 0.44 of a layer, against the measured 0.5), and the mean absolute error was 0.18 eV (20% of the mean size) in rev-vdW-DF2, 0.33 (37%) in r²SCAN+rVV10, 0.18 (21%) in optB88-vdW and 0.27 (30%) in RPBE. These are too few for a pass.", "A lower arrangement may exist. A fragment that is no step's reactant has seldom had such a start.", "Of 161 random states and tops on covered faces, a search twice as long from another seed found one lower by over 0.1 eV for 29 (18%), by 1.12 eV at most, and only a higher one for 25. It found one for 1 of the 2 that had none.", "In 14 random cases with no spin in the narrower cells, VASP's r²SCAN+rVV10 gave the saddles' heights over their two ends within 0.008 eV of this program's on average (1.0% of their mean size), and 0.04 eV at worst."], "search": "The learned potential PET-MAD relaxed 56 starts, and then 32 changes to the lowest. Some were set aside, as it broke up (1 start); it bonded to a spectator (1 start). Another learned potential relaxed the lowest again. DFT relaxed 5 of the proposed structures.", "reaction": "2 CH4(g) + H2O(g) → CHCO* + 4.5 H2(g)", "its_energy_eV": {"covered": {"rev-vdW-DF2": 2.43, "r²SCAN+rVV10": 2.69, "optB88-vdW": 2.4, "RPBE": 3.64, "range": "1.24 eV, 44% of their mean size (0.29 eV without RPBE)", "signs": "agree"}, "clean": {"rev-vdW-DF2": 2.44, "r²SCAN+rVV10": 2.7, "optB88-vdW": 2.41, "RPBE": 3.26}}, "rise_from_the_clean_face_eV": {"rev-vdW-DF2": 0.0, "r²SCAN+rVV10": -0.02, "optB88-vdW": -0.01, "RPBE": 0.39, "range": "0.41 eV, 390% of their mean size (0.02 eV without RPBE)", "signs": "too near zero to tell"}, "in_rev-vdW-DF2": {"bonded": "C to 2 Rh; C to 1 Rh", "bonded_on_the_clean_face": "C to 2 Rh; C to 1 Rh", "bonds_to_the_slab_Å": {"C1–Rh(s)": [2.05, 2.05], "C3–Rh(s)": [2.02]}, "own_bonds_Å": {"C1–H2": 1.1, "C1–C3": 1.45, "C3–O4": 1.22}, "bader_charge_e": -0.47, "bader_charges_e": {"C1": -0.2, "H2": 0.04, "C3": 0.81, "O4": -1.11}, "work_function_eV": {"the_layer_alone": 3.76, "with_it": 4.07}, "wavenumbers_cm-1": "76 171 252 390 463 538 645 812 973 1045 1616 2962", "to_the_nearest_spectators_Å": ["H2–H(l) 2.13", "O4–H(l) 2.30", "O4–H(l) 2.71"], "structure_Å": "C1 0.00 0.00 1.55; H2 -0.03 -0.68 2.42; C3 0.21 1.41 1.81; O4 0.39 2.04 2.84; Rh(s) -1.35 -0.21 0.03; Rh(s) 1.34 -0.25 0.02; Rh(s) 0.07 2.10 -0.09; H(l) -1.38 -2.20 3.05; H(l) 0.33 4.33 3.07; H(l) -1.96 3.32 3.22"}, "run_times": ["a search for a fragment's layers with the learned potential PET-MAD (124 atoms): 2,012 s on 16 vCPUs (AMD EPYC).", "anneals by molecular dynamics, and relaxations with a learned potential, and not DFT (94 atoms): 91 s on one shared H100.", "relaxations with a learned potential, and not DFT, 2 runs (94 to 98 atoms): 1 to 2 s each on one shared H100.", "rev-vdW-DF2 relaxation of a slab in our DFT code, 9 runs (94 to 98 atoms): 40 to 278 s each on 16 vCPUs (AMD EPYC, Intel Xeon).", "rev-vdW-DF2 single point on a slab in our DFT code, with a search for lower electronic states, 3 runs (94 to 98 atoms): 53 to 329 s each on 16 vCPUs (AMD EPYC).", "a search for a fragment's poses with the learned potential PET-MAD (68 atoms): 162 s on 16 vCPUs (AMD EPYC).", "a search for a fragment's poses among spectators with the learned potential PET-MAD (98 atoms): 537 s on 16 vCPUs (Intel Xeon).", "r²SCAN+rVV10 single point on a slab in our DFT code, with a search for lower electronic states, 2 runs (94 to 98 atoms): 163 to 198 s each on 16 vCPUs (AMD EPYC, Intel Xeon).", "optB88-vdW single point on a slab in our DFT code, with a search for lower electronic states, 2 runs (94 to 98 atoms): 43 to 70 s each on 16 vCPUs (AMD EPYC).", "RPBE single point on a slab in our DFT code, with a search for lower electronic states, 2 runs (94 to 98 atoms): 45 to 138 s each on 16 vCPUs (AMD EPYC, Intel Xeon).", "rev-vdW-DF2 force constants of an adsorbate by finite differences in our DFT code (98 atoms): 1,070 s on 16 vCPUs (Intel Xeon)."]}